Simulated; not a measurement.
{"formula": "LaAu2", "space_group": "P6/mmm", "property": "relaxed structure and formation energy", "method": {"name": "r²SCAN", "program": "our DFT code", "known_error": "On alloys and other crystals with few anions or none in our tests, it missed measured formation enthalpies by 0.05 eV per atom and volumes by 1.5% on average. Its competing phases and elements may have used any of our builds. Put on one zero, their energies agreed within 0.13 meV per atom in nine of ten, but about one magnetic run in fifty ended in another state."}, "notes": ["The values with spin–orbit coupling rest on a further run, with no atom moved. All the others leave it out. In our tests on six compounds, our DFT code and VASP differed by 0.01 eV per atom on average in the coupling's effect on the formation energy.", "The hull is built from a list of measured and predicted phases of these elements, in the same method. Most of those were relaxed by a learned potential and then loosely by DFT, which in a few left the potential's cell as it was.", "In our tests the cohesive energies of 22 transition metals missed by 0.4 eV per atom on average, and a compound carries its elements' errors in proportion.", "The states at the Fermi level are averaged over about 0.1 eV.", "The formation energy is relative to double hcp La and fcc Au."], "values": {"formation_energy_eV_per_atom": -0.885, "energy_above_hull_meV_per_atom": 0, "cohesive_energy_eV_per_atom": 4.48, "band_gap_eV": 0.0, "states_at_fermi_level_per_eV_per_atom": 0.72, "unenhanced_sommerfeld_coefficient_mJ_per_K2_per_mol_of_atoms": 1.7, "density_g_per_cm3": 12.13, "volume_Å3_per_atom": 24.31, "magnetic_order": "none", "formation_energy_with_spin_orbit_eV_per_atom": -0.901, "band_gap_with_spin_orbit_eV": 0.0, "states_at_fermi_level_with_spin_orbit_per_eV_per_atom": 0.67, "dimensions_of_bonding": 3, "is_polar": false, "nearest_neighbours_Å": {"Au–Au": 2.75, "La–Au": 3.32}, "neighbours": {"La": "12 Au at 3.32 Å and 2 La at 3.72 Å", "Au": "3 Au at 2.75 Å and 6 La at 3.32 Å"}, "lowest_mixture_of_other_formulas": [{"formula": "La2Au3", "space_group": "Cmcm", "share_of_atoms": 0.556, "formation_energy_eV_per_atom": -0.885, "structure_is_from": "Alexandria"}, {"formula": "LaAu3", "space_group": "P2_1/m", "share_of_atoms": 0.444, "formation_energy_eV_per_atom": -0.774, "structure_is_from": "our own calculations"}], "energy_above_that_mixture_meV_per_atom": -49}, "structure": {"cell": {"a": 4.757, "c": 3.721}, "sites": [["La", "1a", 0, 0, 0], ["Au", "2d", "1/3", "2/3", 0.5]], "relaxed_in": "r²SCAN", "before_relaxation": {"source": "a calculated one from the Alexandria database", "space_group": "C2/m", "cell": {"a": 10.851, "b": 4.294, "c": 7.664, "beta": 124.09}, "sites": [["La", "4i", 0.0336, 0, 0.2757], ["Au", "4i", 0.3408, 0, 0.9095], ["Au", "4i", 0.3466, 0, 0.3391]]}}, "notes_on_the_results": {"notes": ["DFT reaches this structure both by itself and after a learned potential has taken the relaxation's first steps. No distortion of lower symmetry was looked for, except any that an order of spins or orbitals brings, so the crystal may be unstable against one.", "The crystal's relaxation began in space group C2/m with 6 atoms in the primitive cell, and ended within 0.03 Å of the higher symmetry of space group P6/mmm.", "Another structure of this formula, one from the Materials Project in space group Imma, lies 2 meV per atom above the crystal, which counts as a tie, and has nearly the same volume.", "The relaxed crystal is itself among the listed phases, one built by analogy with a form of LaCu₂.", "No lower state came from starting with parallel or opposed spins."]}, "run_times": {"relaxation_and_ground_state": ["The learned potential PET-MAD, first guess at the structure, which DFT may not use (6 atoms): 12 s on 4 vCPUs (Intel Xeon).", "Our DFT code, r²SCAN single point, 27 runs: from 4 s (3 atoms, 640 k-points, light settings) to 46 s (12 atoms, 128 k-points, spin-polarised, light settings) on 4 vCPUs, summing to 7.9 min.", "Our DFT code, r²SCAN single point, 6 runs (12 atoms, spin-polarised, light settings): from 7 s (120 k-points) to 39 s (128 k-points) on 16 vCPUs, summing to 1.9 min.", "Our DFT code, r²SCAN relaxation, 5 runs: from 7 s (3 atoms, 3,528 k-points, 5 steps) to 43 s (6 atoms, 576 k-points, 7 steps) on 16 vCPUs, summing to 91 s.", "Our DFT code, r²SCAN relaxation, 3 runs: from 9 s (3 atoms, 640 k-points, 5 steps) to 20 s (6 atoms, 108 k-points, 8 steps) on 4 vCPUs, summing to 47 s.", "Our DFT code, r²SCAN single point with band energies (3 atoms, 704 k-points, bands at 248 k-points): 5 s on 4 vCPUs (AMD EPYC).", "Our DFT code, r²SCAN single point with density of states (3 atoms, 2,304 k-points): 15 s on 4 vCPUs (Intel Xeon).", "Our DFT code, r²SCAN+SOC single point with density of states (3 atoms, 2,304 k-points): 17 s on 16 vCPUs (Intel Xeon).", "Together these used 95 vCPU-minutes."]}}